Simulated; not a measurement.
{"subject": "Diffusion of one Co adatom on one layer of pseudomorphic Ni on Co(0001)", "series": ["Adatoms on one layer of pseudomorphic Ni on Co(0001), in which the adatom changes", "Co adatoms on Co(0001), with a pseudomorphic cap beneath them, in which the cap changes"], "substrate": "The cell has Co₄₈Ni₁₆ and one adatom, in 10.06 × 10.06 Å at 60°, and is 22.0 Å high. It was cut from the hcp crystal (a = 2.516 Å in RPBE, and r²SCAN+rVV10's c/a of 1.626), with close-packed rows along x, and its lowest 32 atoms are held. The added element's arrangement is a chosen model, begun on the sites that continue the metal's own stacking, and wasn't compared with others, such as mixed, clustered or misfitted ones. In RPBE the slab's moments of over 0.3 μB are all parallel. The clean slab was relaxed in each semilocal method, also from one random shake, which found nothing lower by over 0.02 eV. No other reconstruction was tried, whatever the real face does.", "method": {"RPBE": "Plane-wave PAW in the DFT code, with a cutoff of 420 eV (the middle of a smooth one), 3 × 3 k-points centred on Γ, Gaussian smearing of 0.15 eV extrapolated to zero, and a dipole correction. Spin is collinear, with a free moment. Each site and saddle is converged to 0.03 eV/Å on DFT's own forces, and each saddle's DFT curvature along its path is negative or nearly zero, unless a doubt says otherwise. Forces had an SCF tolerance of 1e-6 eV an atom, which is looser than the default. Each energy had the default, and the program's search for lower electronic states. In a magnetic slab that search keeps the order of the slab's moments.", "r²SCAN+rVV10": "Converged in the same way at its own lattice constant (-2.1%), with a cutoff of 510 eV. Its points began at RPBE's, and it had no search of its own for other sites or paths.", "search": "The learned potential PET-OMat-S v1.0.0, corrected to this case's 12 RPBE points, proposed the structures. From 6 unlike places it found 2 sites and traced 2 paths between sites, and 4 exchanges with one surface atom, of which DFT followed the lowest if it came within about 0.6 eV of the hops. Every energy here is DFT's, but which sites a saddle joins, and the stability of each point in other directions, rest on that corrected potential. An exchange that DFT didn't follow can still end far below the adatom's lowest site.", "left_out": "The energies have no zero-point or thermal part, and no spin–orbit coupling. The cell is neutral, and the surface has no defects but those named."}, "known_errors": ["No measurement on a strained, capped, alloyed or partly covered metal was compared. Against 87 measured barriers on flat faces, mostly of metals, r²SCAN+rVV10's median error is 26% (0.08 eV), more often too high than too low, which misses our mark of 20%. Between cases that share an adatom or a substrate and differ by over 0.1 eV, it has the right order in 169 of 186 pairs, with a mean error of 47% of the mean difference. The measurements have errors too, and those of different laboratories sometimes differ severalfold. On the 67 that all three have, the median errors are 25% in r²SCAN+rVV10, 26% in PBEsol and 19% in RPBE.", "Against 26 measured adsorption energies of metal atoms, nearly all on metals, r²SCAN+rVV10's median error is 26% (0.53 eV; always guessing the measured median gives 15%), and it binds too strongly in 21. That misses our mark of 10%.", "A harder search from other starts, begun on another potential, was made for 24 random cases of this sort. It changed none of 31 barriers by over 0.03 eV, and 2 more had a value in only one of the searches. Rearranged structures are only met by chance, and it met one over 0.1 eV below the usual search's lowest in 1 of those cases. In one its lowest site was 1.6 eV (20%) higher.", "In 15 random cases on flat metals, two more layers with a finer k-mesh and more vacuum changed barriers by a mean of 0.01 eV (2% of their mean size) and at most 0.03 eV, and adsorption energies by a mean of 0.04 eV (1% or less of their mean size) and at most 0.14 eV. In 1 case the larger cell gave no barrier. In one more the two cells' lowest sites were unlike structures, 2.8 eV apart.", "In 11 random cases on flat metals, a wider cell changed barriers by a mean of 0.01 eV (3% of their mean size) and at most 0.07 eV, and adsorption energies by a mean of 0.04 eV (1% of their mean size) and at most 0.11 eV. In one more the two cells' lowest sites were unlike structures, 1.1 eV apart."], "meanings": "An adsorption energy is from the clean slab and the free atom, and is negative where the atom binds. A barrier for hopping is the highest saddle on the lowest route that was found from the adatom's lowest site to a copy of it, less that site's energy. A structure counts as rearranged, and not as a site, if an atom of the slab has left its place, or if the adatom lies over 2 Å below where it would touch the slab from above (by covalent radii).", "energies_eV": {"barrier for hopping, in the easiest direction": {"RPBE": 0.1, "r²SCAN+rVV10": 0.047}, "adsorption energy": {"RPBE": -2.965, "r²SCAN+rVV10": -3.493}}, "rates_per_second": {"about": "At 25, 100, 250 and 400 °C, for crossing one copy of that saddle from the site that its barrier counts from, by transition-state theory with no tunnelling or recrossing. Every method takes RPBE's prefactors, which treat the adatom alone, on a held slab, as a quantum harmonic oscillator. The prefactors haven't been checked against measurements, and an error of 0.1 eV in a barrier changes a rate 49-fold at 25 °C and 5.6-fold at 400 °C.", "hopping, in the easiest direction": {"prefactor": "2.5e12, 2.5e12, 2.5e12, 2.5e12 (from vibrations of 3.0, 3.0 and 5.8 THz at the site, and 3.7 and 5.7 THz across the saddle)", "RPBE": "5.1e10, 1.1e11, 2.7e11, 4.5e11", "r²SCAN+rVV10": "4.0e11, 5.8e11, 8.8e11, 1.1e12"}}, "routes_in_RPBE": {"barrier for hopping, in the easiest direction": "Routes of this height span the whole plane. On the corrected potential one of them has 2 moves, of 1.5 and 1.5 Å, and advances by (-2.5, 0.0) Å."}, "sites_and_saddles_in_RPBE": {"lowest site": {"place": "an hcp hollow (above an atom of the second layer)", "nearest_neighbours_A": "3 Ni at 2.31", "height_over_the_clean_slab's_outermost_atom_A": 1.77, "most_displaced_atom_of_the_slab": "Ni, by 0.04 Å", "adatom's_Bader_charge_e": 0.16, "adatom's_Hirshfeld_moment_muB_along_the_top_layer's": 2.21, "change_in_the_work_function_eV": -0.45, "atoms_around_the_adatom_A": "Co 0.00 0.00 0.00; Ni -1.29 -0.74 -1.76; Ni 0.00 1.49 -1.76; Ni 1.29 -0.74 -1.76; Ni 0.00 -2.90 -1.75; Ni -2.51 1.45 -1.75; Ni 2.51 1.45 -1.75; Co 0.00 0.00 -3.81"}, "saddle of the hop": {"energy_over_the_lowest_site_eV": 0.1, "place": "a bridge", "nearest_neighbours_A": "2 Ni at 2.27, 1 Ni at 2.69", "height_over_the_clean_slab's_outermost_atom_A": 1.8, "most_displaced_atom_of_the_slab": "Ni, by 0.09 Å", "adatom's_Bader_charge_e": 0.17, "adatom's_Hirshfeld_moment_muB_along_the_top_layer's": 2.22, "change_in_the_work_function_eV": -0.45, "adatom's_rough_share_of_the_motion_along_the_path": 0.97, "atoms_around_the_adatom_A": "Co 0.00 0.00 0.00; Ni -1.32 0.05 -1.84; Ni 1.32 0.05 -1.84; Ni 0.00 -2.07 -1.73; Ni 0.00 2.18 -1.74; Ni -2.53 -2.13 -1.79; Ni 2.53 -2.13 -1.79; Ni -2.53 2.24 -1.79; Ni 2.53 2.24 -1.79; Co 0.00 0.79 -3.85; Ni -3.79 0.06 -1.81; Ni 3.79 0.06 -1.81"}, "other site 1": {"energy_over_the_lowest_site_eV": 0.052, "place": "an fcc hollow (above no atom of the second layer)", "nearest_neighbours_A": "3 Ni at 2.33", "height_over_the_clean_slab's_outermost_atom_A": 1.82, "most_displaced_atom_of_the_slab": "Ni, by 0.02 Å", "adatom's_Bader_charge_e": 0.17, "adatom's_Hirshfeld_moment_muB_along_the_top_layer's": 2.2, "change_in_the_work_function_eV": -0.47, "atoms_around_the_adatom_A": "Co 0.00 0.00 0.00; Ni 1.27 0.73 -1.81; Ni -1.27 0.73 -1.81; Ni 0.00 -1.47 -1.81; Ni 0.00 2.90 -1.80; Ni 2.51 -1.45 -1.80; Ni -2.51 -1.45 -1.80; Co 0.00 1.46 -3.85; Co -1.26 -0.73 -3.85; Co 1.26 -0.73 -3.85"}}, "clean_surface": {"work_function_eV": {"RPBE": 4.66, "r²SCAN+rVV10": 4.77}, "top_layer's_d_band_centre_from_the_Fermi_level_eV": {"RPBE": {"Ni": -1.55}}, "largest_Hirshfeld_moment_of_an_atom_muB": {"RPBE": 1.78, "r²SCAN+rVV10": 1.88}}, "free_atom": {"moment_muB": {"RPBE": 3.0, "r²SCAN+rVV10": 3.0}}, "run_times": ["r²SCAN+rVV10 relaxation of a bulk metal in the DFT code (2 atoms): 14 s on 8 vCPUs (AMD EPYC).", "r²SCAN+rVV10 relaxation of a clean slab (64 atoms): 320 s on 16 vCPUs (AMD EPYC).", "RPBE relaxation of a bulk metal in the DFT code (2 atoms): 13 s on 8 vCPUs (AMD EPYC).", "RPBE relaxation of a clean slab, 2 runs (64 atoms): 30 to 186 s each on 16 vCPUs (AMD EPYC).", "search for sites and paths on the learned potential PET-OMat-S v1.0.0 (65 atoms): 123 s on 8 vCPUs (AMD EPYC).", "RPBE single points that steer the search in the DFT code, 3 runs (65 atoms): 85 to 393 s each on 16 vCPUs (AMD EPYC 9755, Intel Xeon).", "search for sites and paths on the learned potential PET-OMat-S v1.0.0, corrected to the DFT points so far, 2 runs (65 atoms): 109 to 135 s each on 8 vCPUs (AMD EPYC, Intel Xeon).", "RPBE points that settle a minimum, and its search for lower states, in the DFT code, 2 runs (65 atoms): 414 to 467 s each on 16 vCPUs (AMD EPYC 9755).", "RPBE points that settle a saddle, and its search for lower states, in the DFT code (65 atoms): 1,063 s on 16 vCPUs (Intel Xeon Platinum 8375C).", "RPBE single point of a clean slab, with the search for lower states, in the DFT code (64 atoms): 162 s on 16 vCPUs (AMD EPYC).", "RPBE states of a free atom in the DFT code (1 atoms): 30 s on 8 vCPUs (AMD EPYC).", "RPBE single points for the adatom's vibrations in the DFT code, 2 runs (65 atoms): 695 to 1,219 s each on 16 vCPUs (Intel Xeon).", "r²SCAN+rVV10 single point of a clean slab, with the search for lower states, in the DFT code (64 atoms): 309 s on 16 vCPUs (AMD EPYC).", "r²SCAN+rVV10 states of a free atom in the DFT code (1 atoms): 152 s on 8 vCPUs (AMD EPYC).", "r²SCAN+rVV10 points that settle a minimum, and its search for lower states, in the DFT code, 2 runs (65 atoms): 459 to 508 s each on 16 vCPUs (Intel Xeon).", "r²SCAN+rVV10 points that settle a saddle, and its search for lower states, in the DFT code (65 atoms): 1,665 s on 16 vCPUs (Intel Xeon)."]}